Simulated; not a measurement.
{"material": "amorphous SiO₂/largely crystalline HfO₂ with an oxide layer of 50% Al and 50% Mg", "family": "dipole layers between amorphous silica and largely crystalline hafnia", "design": {"dopant": "Al", "codopant": "Mg", "share": 50}, "added_cations_1e14_per_cm2": {"Al": 3.63, "Mg": 3.63}, "method": "Learned potentials made this structure. NEP89 quenched the two films, and PET-MAD relaxed them, and then, with every mass set to 25 u, melted the middle of the stack at 5000 K, held it at 3200 K for 4.5 ps, cooled it to 1400 K in 9 ps and then to 100 K, and relaxed it. r²SCAN at 500 eV (PAW, Γ point, dipole correction) then relaxed it for up to 12 steps, towards 0.12 eV/Å. Atoms tagged 0 stayed where the potentials put them, and those tagged 2 moved as one body. The undoped stacks' and crystalline oxides' values were calculated beforehand in the DFT code, with the same PAW files. A threshold shift is the vacuum step of a blank, which is the same stack with a layer of HfO₂, less this stack's.", "check_against_measurements": "This method missed its check: for six elements, differences between mean shifts were 0.32 V off, where 0.25 was allowed and predicting no change gives 0.44. That supports a large change's direction, and not its size. The other quantities are unchecked. Measured with Al alone, in other stacks: +40 mV for each 10¹⁴/cm² (Suarez-Segovia et al., IEEE Electron Device Letters), and +0.12 V for 0.56 nm of its oxide (Zheng et al., IEEE Transactions on Electron Devices, 2022).", "limits": "There is no silicon channel, gate metal or fixed charge, and the layer was put at the interface by hand. The potentials have no explicit long-range electrostatics. PET-MAD's energies favour large dipoles more than r²SCAN's do, so it probably exaggerates differences between layers. The slab's free faces can set its gap. The melt's height is fixed by an assumed volume for each oxide, which the added thickness mostly repeats.", "note": "This is one small glass. Its step scatters from glass to glass by 0.6 to 1.2 V, depending on the layer, so only the mean of many is a prediction. A state's shares are as the DFT code divides it among the atoms, and another division would give other shares.", "zero_of_the_shifts": "The blank only adds HfO₂ to HfO₂, which should shift nothing, yet its vacuum step lies 0.26 ± 0.05 V from that of the stack with no layer, for an unknown cause. So the zero of these shifts is unsure by about that much, and those from the blank were mostly more negative than the measured ones.", "threshold_shift_of_all_cells_V": {"mean": -0.264, "standard_error": 0.083, "cells": 128, "mean_from_the_stack_with_no_layer": 0.0}, "r2SCAN": {"vacuum_step_hafnia_less_silica_eV": -1.107, "slab_gap_eV": 4.157, "highest_filled_state_shares": {"Si": 0.03, "O": 0.95, "Hf": 0.01, "Mg": 0.01, "Al": 0.0}, "lowest_empty_state_shares": {"Si": 0.01, "O": 0.42, "Hf": 0.55, "Mg": 0.01, "Al": 0.01}, "threshold_shift_V": -0.509, "largest_force_left_eV_per_angstrom": 0.369, "dopants": {"Al": {"effective_coordination_number": 4.1, "oxygen_bond_angstrom": 1.775, "share_of_its_oxygens_on_Si": 0.88, "share_of_its_oxygens_on_Hf": 0.31}, "Mg": {"effective_coordination_number": 4.02, "oxygen_bond_angstrom": 1.997, "share_of_its_oxygens_on_Si": 0.81, "share_of_its_oxygens_on_Hf": 0.38}}, "Si_O_Si_bridges": 37, "oxygens_on_one_Si": 22, "O_O_bonds": 0}, "structure_from_the_learned_potentials": {"cell_angstrom": [10.5, 10.5, 28.0], "elements": "Si O Si O O O O O O Si O O O O Si Si O Si O Si O O O O Si O Si Si O O Si O O Si Si Si O O O Si O Si O O O Si Si Si Si O O O O O O O O O O O Si Si O O Si O O Si O O O O Hf O O O O O O O O O O O Hf Hf Hf O Hf O O O O O Hf Hf O O Hf O Hf O O O Hf O O O O Hf Hf O O Hf O O O O Hf Hf O O Hf Hf O O Hf O O Hf O O O Hf Hf O O O Hf O Hf O Hf O O Mg O O Mg Al O Mg O O O O Al O Mg O Al Al", "tags": "111010101100101011100001100001100000100110101101111001101110001000011100111121222112111212221112212122221211222122212111211211122111122112212222111111111111111111", "positions_angstrom": [[3.48, 9.804, 13.797], [0.444, 0.782, 10.544], [1.029, 8.155, 13.279], [9.895, 1.526, 6.162], [4.014, 2.642, 12.625], [2.95, 8.216, 5.44], [2.435, 0.598, 13.62], [3.954, 6.67, 8.864], [6.407, 3.796, 12.486], [9.235, 2.264, 13.045], [7.539, 0.433, 5.393], [5.524, 9.154, 5.364], [3.056, 5.104, 11.793], [8.316, 4.594, 7.805], [7.42, 0.036, 11.623], [4.426, 3.384, 8.687], [2.547, 5.787, 14.412], [7.002, 5.209, 8.619], [1.945, 2.633, 10.505], [0.412, 2.685, 6.704], [1.203, 8.597, 7.351], [1.874, 0.763, 8.329], [1.94, 2.366, 6.288], [0.989, 6.848, 12.281], [7.123, 7.485, 12.966], [10.326, 4.081, 6.14], [7.068, 9.426, 5.835], [8.041, 10.284, 8.434], [0.317, 2.795, 8.333], [10.474, 0.057, 15.244], [1.8, 4.908, 15.465], [9.375, 7.399, 7.385], [2.1, 6.208, 6.934], [9.219, 7.242, 5.767], [4.06, 9.236, 6.094], [2.875, 1.327, 7.139], [2.469, 8.548, 13.99], [3.12, 4.274, 8.359], [8.546, 5.795, 5.442], [7.684, 4.613, 11.725], [4.435, 9.708, 12.534], [1.636, 7.568, 6.161], [7.343, 8.989, 12.19], [5.764, 4.244, 8.334], [6.454, 6.744, 8.295], [5.562, 2.282, 12.524], [8.265, 1.59, 6.27], [5.119, 7.76, 8.637], [2.174, 6.398, 11.221], [4.611, 3.109, 10.237], [7.99, 10.248, 10.082], [0.289, 7.352, 5.235], [3.415, 0.221, 6.095], [9.106, 4.925, 17.793], [5.483, 8.504, 10.017], [9.588, 9.929, 8.098], [7.933, 6.068, 12.469], [6.189, 1.093, 11.576], [7.421, 4.97, 10.194], [7.849, 1.303, 7.849], [10.303, 8.498, 8.148], [2.657, 5.803, 8.408], [1.682, 5.954, 9.72], [7.112, 9.356, 7.467], [8.732, 4.411, 6.261], [4.313, 8.902, 7.645], [8.168, 8.371, 5.233], [1.12, 1.788, 9.4], [3.124, 7.668, 11.264], [10.416, 8.108, 9.672], [4.19, 2.051, 7.785], [7.878, 3.098, 5.768], [1.362, 1.395, 15.346], [8.004, 4.859, 15.351], [7.511, 10.213, 15.093], [3.605, 8.351, 18.23], [0.633, 4.263, 22.766], [0.166, 5.007, 15.45], [4.135, 4.263, 22.766], [0.634, 9.512, 22.766], [9.386, 1.854, 20.757], [4.028, 0.6, 19.04], [2.56, 0.682, 16.826], [7.634, 9.511, 22.766], [4.288, 10.002, 17.321], [4.423, 4.715, 17.092], [5.553, 7.535, 18.746], [4.136, 9.512, 22.766], [2.243, 6.832, 18.565], [5.885, 9.829, 20.946], [5.883, 1.856, 20.757], [9.386, 9.828, 20.946], [5.999, 9.192, 17.833], [7.492, 6.624, 18.931], [9.421, 3.562, 16.349], [2.384, 8.361, 22.337], [4.131, 7.071, 22.704], [0.667, 5.692, 19.194], [9.386, 3.112, 22.339], [5.602, 1.176, 16.803], [4.135, 5.696, 21.236], [7.637, 4.262, 22.767], [7.637, 7.07, 22.707], [4.136, 1.822, 22.713], [9.645, 6.873, 18.548], [2.384, 4.581, 20.948], [5.517, 6.545, 16.988], [10.383, 7.92, 14.387], [9.386, 4.576, 20.944], [5.885, 3.111, 22.34], [9.386, 8.361, 22.337], [7.525, 0.767, 19.201], [0.635, 7.07, 22.71], [4.136, 0.45, 21.241], [2.379, 7.107, 20.753], [4.144, 5.903, 19.077], [0.636, 1.821, 22.712], [5.994, 1.853, 14.051], [7.372, 5.784, 16.989], [9.046, 9.168, 15.622], [2.387, 1.859, 20.758], [8.131, 2.337, 17.399], [9.381, 0.956, 18.365], [2.385, 3.113, 22.341], [0.615, 9.494, 12.373], [0.721, 7.946, 18.04], [2.413, 1.758, 18.575], [5.886, 4.579, 20.948], [5.886, 7.105, 20.754], [6.256, 2.144, 18.407], [9.155, 9.776, 17.525], [0.74, 0.698, 19.167], [3.846, 3.095, 18.155], [7.636, 0.446, 21.239], [0.634, 5.698, 21.236], [8.729, 2.614, 14.535], [5.065, 4.516, 15.212], [7.635, 1.82, 22.708], [0.636, 0.449, 21.24], [6.296, 4.108, 17.808], [7.637, 5.696, 21.237], [9.388, 7.104, 20.754], [5.885, 8.362, 22.336], [2.386, 9.833, 20.949], [7.744, 7.618, 14.419], [6.725, 3.609, 14.608], [0.34, 1.978, 13.179], [8.621, 0.863, 12.377], [10.037, 9.56, 10.712], [3.259, 3.441, 11.262], [0.3, 2.223, 17.091], [4.2, 5.446, 13.569], [2.435, 5.464, 16.968], [4.467, 10.032, 15.13], [5.542, 7.125, 12.709], [2.098, 3.303, 15.42], [1.142, 0.699, 12.267], [8.83, 7.233, 16.657], [9.308, 6.306, 14.684], [8.897, 3.553, 12.053], [6.043, 0.532, 15.191], [4.684, 8.278, 11.548]]}, "structure_after_r2SCAN": {"cell_angstrom": [10.5, 10.5, 28.0], "elements": "Si O Si O O O O O O Si O O O O Si Si O Si O Si O O O O Si O Si Si O O Si O O Si Si Si O O O Si O Si O O O Si Si Si Si O O O O O O O O O O O Si Si O O Si O O Si O O O O Hf O O O O O O O O O O O Hf Hf Hf O Hf O O O O O Hf Hf O O Hf O Hf O O O Hf O O O O Hf Hf O O Hf O O O O Hf Hf O O Hf Hf O O Hf O O Hf O O O Hf Hf O O O Hf O Hf O Hf O O Mg O O Mg Al O Mg O O O O Al O Mg O Al Al", "tags": "111010101100101011100001100001100000100110101101111001101110001000011100111121222112111212221112212122221211222122212111211211122111122112212222111111111111111111", "positions_angstrom": [[3.212, 10.004, 13.617], [0.07, 0.865, 10.338], [0.804, 8.369, 13.081], [9.895, 1.526, 6.162], [3.906, 2.771, 12.617], [2.95, 8.216, 5.44], [2.223, 0.819, 13.428], [3.954, 6.67, 8.864], [6.255, 3.923, 12.322], [9.062, 2.395, 12.923], [7.539, 0.433, 5.393], [5.524, 9.154, 5.364], [2.736, 5.11, 11.682], [8.316, 4.594, 7.805], [7.244, 0.104, 11.584], [4.426, 3.384, 8.687], [2.317, 6.141, 14.178], [6.987, 5.252, 8.563], [1.889, 2.275, 10.667], [0.412, 2.685, 6.704], [1.203, 8.597, 7.351], [1.874, 0.763, 8.329], [1.94, 2.366, 6.288], [0.739, 6.999, 12.139], [6.766, 7.564, 12.903], [10.326, 4.081, 6.14], [7.068, 9.426, 5.835], [8.041, 10.284, 8.434], [0.317, 2.795, 8.333], [10.226, 0.379, 15.169], [1.509, 5.233, 15.165], [9.375, 7.399, 7.385], [2.1, 6.208, 6.934], [9.219, 7.242, 5.767], [4.06, 9.236, 6.094], [2.875, 1.327, 7.139], [2.184, 8.767, 13.89], [3.12, 4.274, 8.359], [8.546, 5.795, 5.442], [7.544, 4.761, 11.666], [4.132, 9.816, 12.331], [1.636, 7.568, 6.161], [7.116, 9.078, 12.221], [5.764, 4.244, 8.334], [6.42, 6.766, 8.182], [5.439, 2.406, 12.365], [8.265, 1.59, 6.27], [5.11, 7.761, 8.601], [1.919, 6.461, 11.117], [4.481, 3.128, 10.25], [7.875, 10.214, 10.07], [0.289, 7.352, 5.235], [3.415, 0.221, 6.095], [8.676, 5.366, 17.455], [5.422, 8.518, 9.979], [9.588, 9.929, 8.098], [7.747, 6.242, 12.407], [6.018, 1.163, 11.434], [7.363, 5.149, 10.138], [7.849, 1.303, 7.849], [10.303, 8.498, 8.148], [2.657, 5.803, 8.408], [1.55, 5.968, 9.594], [7.112, 9.356, 7.467], [8.732, 4.411, 6.261], [4.313, 8.902, 7.645], [8.168, 8.371, 5.233], [1.007, 1.714, 9.346], [2.901, 7.702, 11.122], [10.381, 8.122, 9.673], [4.19, 2.051, 7.785], [7.878, 3.098, 5.768], [1.071, 1.767, 15.015], [7.741, 5.024, 15.033], [7.253, 10.314, 14.886], [3.192, 8.684, 17.901], [0.191, 4.629, 22.412], [-0.116, 5.31, 15.118], [3.693, 4.63, 22.412], [0.192, 9.879, 22.413], [8.944, 2.22, 20.403], [3.554, 0.937, 18.741], [2.263, 1.086, 16.482], [7.192, 9.878, 22.412], [3.873, 10.354, 17.076], [4.09, 5.038, 16.807], [5.159, 7.859, 18.366], [3.694, 9.878, 22.413], [1.835, 7.171, 18.207], [5.443, 10.195, 20.593], [5.441, 2.222, 20.403], [8.944, 10.195, 20.592], [5.603, 9.542, 17.514], [7.068, 7.053, 18.437], [9.139, 3.934, 16.176], [1.942, 8.728, 21.984], [3.689, 7.438, 22.35], [0.242, 6.066, 18.855], [8.944, 3.478, 21.985], [5.291, 1.503, 16.523], [3.693, 6.063, 20.882], [7.195, 4.629, 22.413], [7.195, 7.436, 22.353], [3.694, 2.188, 22.36], [9.23, 7.253, 18.201], [1.942, 4.947, 20.594], [5.08, 6.895, 16.602], [9.985, 8.221, 14.024], [8.944, 4.942, 20.59], [5.443, 3.478, 21.986], [8.944, 8.727, 21.984], [7.095, 1.136, 18.867], [0.193, 7.436, 22.357], [3.694, 0.816, 20.887], [1.937, 7.474, 20.399], [3.745, 6.227, 18.732], [0.194, 2.188, 22.359], [5.928, 1.97, 13.869], [6.997, 6.298, 16.392], [8.871, 9.472, 15.473], [1.945, 2.226, 20.405], [7.816, 2.675, 17.096], [8.958, 1.27, 18.09], [1.943, 3.48, 21.988], [0.557, 9.713, 12.149], [0.351, 8.264, 17.599], [1.954, 2.163, 18.204], [5.444, 4.946, 20.595], [5.444, 7.471, 20.401], [5.84, 2.565, 18.091], [8.749, 10.007, 17.388], [0.342, 1.025, 18.828], [3.603, 3.385, 17.89], [7.194, 0.813, 20.886], [0.192, 6.065, 20.883], [8.678, 2.75, 14.431], [4.808, 4.777, 14.944], [7.193, 2.186, 22.355], [0.194, 0.815, 20.886], [5.983, 4.489, 17.404], [7.195, 6.062, 20.884], [8.946, 7.471, 20.401], [5.443, 8.728, 21.983], [1.944, 10.199, 20.596], [7.105, 7.54, 14.458], [6.405, 3.733, 14.552], [0.169, 2.139, 12.931], [8.422, 0.986, 12.302], [9.858, 9.596, 10.64], [3.088, 3.444, 11.254], [0.121, 2.677, 16.888], [3.951, 5.654, 13.371], [2.064, 5.733, 16.693], [4.219, 10.243, 14.909], [5.236, 7.174, 12.509], [1.86, 3.644, 15.073], [1.054, 0.957, 11.956], [8.639, 7.537, 16.273], [9.034, 6.514, 14.303], [8.754, 3.707, 11.953], [5.809, 0.673, 15.034], [4.428, 8.373, 11.399]]}, "run_times": ["melt and quench of 2 cells with the learned potential PET-MAD, 64 runs (162 atoms): 2,383 to 5,736 s each on 4 vCPUs (AMD EPYC, Intel Xeon).", "r²SCAN relaxation, 128 runs (162 atoms): 90 to 1,083 s each on 16 vCPUs (AMD EPYC, Intel Xeon).", "HSE06 single point, 4 runs (162 atoms): 473 to 665 s each on 16 vCPUs (AMD EPYC, Intel Xeon)."]}